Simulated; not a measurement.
{"formula": "LaNiF7", "space_group": "P2_1/c", "property": "relaxed structure and formation energy", "method": {"name": "r²SCAN+U (U = 2.4 eV on Ni)", "program": "dft", "known_error": "On oxides and halides with a U in our tests, it missed measured formation enthalpies by 0.03 eV per atom and volumes by 1% on average. Its competing phases and elements may have used any of our builds. Put on one zero, their energies agreed within 0.13 meV per atom in nine of ten, but about one magnetic run in fifty ended in another state."}, "notes": ["A learned potential took the relaxation's first steps, and DFT finished it. No distortion of lower symmetry was looked for, except any that an order of spins or orbitals brings, so the crystal may be unstable against one.", "The hull is built from a list of measured and predicted phases of these elements, in the same method. Most of those were relaxed by a learned potential and then loosely by DFT, which in a few left the potential's cell as it was.", "The energies of the metals with a U, and of O₂, F₂ and Cl₂, each have a shift that is fitted to measured formation enthalpies.", "In our tests on fluorides of Cr and Co, the method favoured the metal's higher valence by about 0.2 eV per metal atom, which bears on the energy above the hull.", "A label such as F1 counts that element's sites, in the structure's order.", "The formation energy is relative to double hcp La, Ni's fitted energy and F₂'s fitted energy.", "Our list of phases has no other structure of this formula, so none was compared.", "In a compound of low-spin Fe, Co or Ni without moments, the gap in r²SCAN+U can be too wide as well as too narrow."], "structure": {"cell": {"a": 9.049, "b": 5.322, "c": 12.073, "beta": 119.08}, "sites": [["La", "4e", 0.1912, 0.2352, 0.2611], ["Ni", "4e", 0.2777, 0.743, 0.0421], ["F", "4e", 0.0402, 0.6377, 0.7215], ["F", "4e", 0.0537, 0.7378, 0.9568], ["F", "4e", 0.2709, 0.5715, 0.1657], ["F", "4e", 0.2739, 0.0264, 0.1177], ["F", "4e", 0.2842, 0.0419, 0.4683], ["F", "4e", 0.2898, 0.5837, 0.4215], ["F", "4e", 0.5017, 0.7393, 0.131]], "relaxed_in": "r²SCAN+U (U = 2.4 eV on Ni)", "before_relaxation": {"source": "a guess, made by putting other elements into another crystal's structure, and relaxing or resizing it with learned potentials", "space_group": "P2_1/c", "cell": {"a": 9.001, "b": 5.453, "c": 12.03, "beta": 118.42}, "sites": [["La", "4e", 0.1931, 0.2379, 0.2629], ["Ni", "4e", 0.2732, 0.7432, 0.0408], ["F", "4e", 0.0394, 0.6239, 0.7244], ["F", "4e", 0.0488, 0.7361, 0.9559], ["F", "4e", 0.2631, 0.5634, 0.161], ["F", "4e", 0.2667, 0.018, 0.118], ["F", "4e", 0.2827, 0.031, 0.4638], ["F", "4e", 0.2864, 0.5785, 0.4222], ["F", "4e", 0.4985, 0.7433, 0.1301]]}}, "values": {"formation_energy_eV_per_atom": -2.856, "energy_above_hull_meV_per_atom": 0, "band_gap_eV": 2.47, "gap_is_direct": true, "least_direct_gap_eV": 2.47, "density_g_per_cm3": 4.32, "volume_Å3_per_atom": 14.11, "magnetic_order": "none", "dimensions_of_bonding": 3, "is_polar": false, "nearest_neighbours_Å": {"Ni–F": 1.77, "La–F": 2.3}, "neighbours": {"La": "8 F at 2.30 to 2.51 Å", "Ni": "6 F (5 at 1.77 and 1 at 1.78 Å) [NiF₆ octahedron]", "F1": "2 La at 2.30 and 2.32 Å (135° apart)", "F2, F3, F4, F5, F6 and F7": "1 Ni at 1.77 to 1.78 Å and 1 La at 2.42 to 2.51 Å"}, "lowest_mixture_of_other_formulas": [{"formula": "LaF3", "space_group": "P-3c1", "share_of_atoms": 0.444, "formation_energy_eV_per_atom": -4.524, "structure_is_from": "the Materials Project"}, {"formula": "NiF3", "space_group": "R-3", "share_of_atoms": 0.444, "formation_energy_eV_per_atom": -1.849, "structure_is_from": "the Materials Project"}, {"formula": "F2", "share_of_atoms": 0.111}], "energy_above_that_mixture_meV_per_atom": -24}, "notes_on_the_results": {"notes": ["Through its 8 F, La shares corners with 2 La and 6 Ni. Through its 6 F, Ni shares corners with 6 La.", "The relaxed crystal is itself among the listed phases, one built by analogy with a form of PrPtF₇.", "No moments survive from a start with parallel spins.", "Occupations of the d shells' natural orbitals, out of 1 for each spin, with U = 2.4 eV on Ni: Ni, 1.00 × 3, 0.46 × 2 in both spins.", "The band gap is direct, at Γ."]}, "run_times": {"relaxation_and_ground_state": ["The learned potential PET-OMat, first guess at the structure, which DFT may not use (36 atoms): 8 s on 4 vCPUs (Intel Xeon).", "r²SCAN+U single point, 3 runs (36 atoms): from 18 s (72 k-points) to 39 s (18 k-points, spin-polarised) on 16 vCPUs (Intel Xeon), summing to 96 s.", "r²SCAN+U relaxation (36 atoms, 24 k-points, 7 steps): 22 s on 16 vCPUs (Intel Xeon).", "r²SCAN+U search for the lowest filling of the orbitals (36 atoms, 9 k-points, spin-polarised, light settings): 5.8 min on 4 vCPUs (Intel Xeon).", "r²SCAN+U single point with band energies, 2 runs (36 atoms, 72 k-points): 36 s (bands at 22 k-points) and 44 s (bands at 73 k-points) on 16 vCPUs (Intel Xeon).", "Together these used 77 vCPU-minutes."]}}